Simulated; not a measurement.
{"formula": "Ca2ZnIrO6", "space_group": "C2/m", "property": "dielectric response", "method": {"name": "r²SCAN finite displacements for the vibrations and the Born charges, by forces and Berry phases, and HSE06 perturbation theory for the electronic permittivity, at 0 K, in its magnetic order and averaged over that order's domains", "program": "dft", "known_error": "In our tests of this method on magnetic insulators in which HSE06 gave a value, most of them with a U, the electronic permittivity was typically 5% from the measured one (12 crystals, whose mean errors reached 10%), and the static one typically 7% (15, many measured at room temperature, whose mean errors reached 21%), but no tested crystal had a moment on a 4d or 5d metal."}, "notes": ["Perturbation theory here doesn't take r²SCAN with spin, so the electronic permittivity is HSE06's, on the same structure.", "The indices and the reflectance, at normal incidence, hold well below the gap and above the vibrations, and the polarisability is by Clausius and Mossotti's relation. A single permittivity is a mean over directions, and the single index and the reflectance follow from the mean electronic permittivity. The principal indices are listed lowest first, and the birefringence is their spread.", "Tensors have x along a and y in the plane of a and b, and a Born tensor is that of the atom at its site's listed position, with a row for each direction of the field. An element's sites are numbered in the structure's order.", "The listed frequencies are harmonic, at Γ and transverse, with each degenerate set given once. Stability away from Γ wasn't calculated.", "The values leave out spin–orbit coupling.", "The remaining notes are on the crystal's structure and ground state.", "With spin–orbit coupling a gap in r²SCAN is usually too narrow, so it needn't be nearer the real one than the gap without.", "The magnetic orders were compared without spin–orbit coupling, which is strong on Ir, and can change which is lowest.", "r²SCAN can choose the wrong magnetic order, or give one to a crystal that really has none."], "caution": "Some of these results are doubtful; see the notes after them.", "structure": {"cell": {"a": 9.444, "b": 5.451, "c": 5.508, "beta": 124.85}, "sites": [["Ca", "4i", 0.2491, 0, 0.7315], ["Zn", "2a", 0, 0, 0], ["Ir", "2d", 0, 0.5, 0.5], ["O", "4i", 0.2627, 0, 0.1623], ["O", "8j", 0.0564, 0.2545, 0.3165]], "relaxed_in": "r²SCAN", "starting_structure": "a calculated one from the Alexandria database"}, "values": {"static_permittivity": 27.4, "electronic_permittivity": 5.82, "ionic_permittivity": 21.5, "refractive_index": 2.41, "principal_refractive_indices": [2.375, 2.428, 2.433], "birefringence": 0.059, "reflectance_below_the_gap": 0.171, "electronic_polarisability_Å3_per_formula_unit": 17.1, "static_permittivity_tensor": [[24.6, 0, 3.3], [0, 39.4, 0], [3.3, 0, 18.1]], "electronic_permittivity_tensor": [[5.78, 0, 0.14], [0, 5.89, 0], [0.14, 0, 5.78]], "born_charges_e": [{"site": "Ca", "mean": 2.49, "tensor": [[2.49, 0, 0.15], [0, 2.48, 0], [-0.32, 0, 2.5]]}, {"site": "Zn", "mean": 3.41, "tensor": [[3.34, 0, -0.59], [0, 3.41, 0], [0.69, 0, 3.49]]}, {"site": "Ir", "mean": 6.95, "tensor": [[7.03, 0, 0.25], [0, 6.98, 0], [-0.15, 0, 6.84]]}, {"site": "O1", "mean": -2.56, "tensor": [[-2.62, 0, -1.22], [0, -1.58, 0], [-1.1, 0, -3.48]]}, {"site": "O2", "mean": -2.56, "tensor": [[-2.53, 0.92, 0.62], [1.11, -3.05, -0.67], [0.57, -0.63, -2.1]]}], "infrared_active_frequencies_cm-1": [103, 155, 183, 187, 200, 230, 254, 305, 314, 340, 352, 398, 592, 604, 647], "permittivity_that_each_adds": [7.67, 2.82, 1.39, 1.7, 0.71, 0.94, 0.07, 0.01, 1.3, 1.0, 1.11, 0.92, 0.68, 0.75, 0.48], "other_optical_frequencies_cm-1": [103, 123, 203, 215, 225, 307, 391, 410, 443, 550, 553, 753], "highest_polar_longitudinal_frequency_cm-1": 765}, "ground_state": {"method": "r²SCAN", "program": "dft", "energy_above_hull_meV_per_atom": 14, "magnetic_order": "antiferromagnetic"}, "notes_on_the_results": {"notes": ["Of the 21.5 that the ions add to the mean permittivity, 7.67 comes from the vibration at 103 cm⁻¹ (kinetic energy 51% Ca and 41% O) and 2.82 from that at 155 cm⁻¹ (81% Zn and 11% O). The polar vibrations' mean frequency, weighted by what each adds and taken over inverse squares, is 146 cm⁻¹.", "The lowest optical vibration's kinetic energy is 61% O and 39% Ca, and the highest one's 100% O.", "Where the gap without exact exchange is narrow or closed, as it is here, HSE06's electronic permittivity can be far off.", "The structure's symmetry forbids piezoelectricity.", "For comparison, the crystal was relaxed again and calculated wholly in PBEsol, with a U of 2.5 eV on Ir. Its volume there is 0.8% smaller. Its gap on the k-mesh is then 0.42 eV. That gives a mean electronic permittivity of 10.33 and a static one of 32.8, with the lowest vibration at 96 cm⁻¹. That relaxation, and any run in PBEsol with phonons or Berry phases, count in this record's times, but not in its values.", "The remaining notes are on the crystal's structure and ground state.", "Without a U, the gap in r²SCAN of a compound with moments on an open d shell can be several times too narrow."]}, "run_times": {"this_property": ["r²SCAN finite-difference Γ-point phonons with their ground state (20 atoms, 168 k-points, spin-polarised): 8.2 min on 16 vCPUs (AMD EPYC).", "r²SCAN single point with Berry-phase polarisation, 31 runs (20 atoms, 245 k-points, spin-polarised): 34 to 99 s each on 16 vCPUs (Intel Xeon), summing to 38 min.", "HSE06 single point (20 atoms, 36 k-points, spin-polarised): 43 s on 16 vCPUs (Intel Xeon).", "HSE06 DFPT permittivity and Born charges with their ground state (20 atoms, 36 k-points, further k-points of its own for the field's response, spin-polarised): 8.8 min on 32 vCPUs (Intel Xeon).", "PBEsol+U single point, 7 runs (20 atoms, spin-polarised): from 13 s (24 k-points, light settings) to 23 s (36 k-points) on 4 vCPUs (Intel Xeon), summing to 1.8 min.", "PBEsol+U single point, 2 runs (20 atoms, spin-polarised): 18 s (192 k-points) and 18 s (180 k-points) on 16 vCPUs (Intel Xeon).", "PBEsol+U relaxation (20 atoms, 90 k-points, spin-polarised, 5 steps): 30 s on 16 vCPUs (Intel Xeon).", "PBEsol+U search for the lowest filling of the orbitals (20 atoms, 12 k-points, spin-polarised, light settings): 9 s on 4 vCPUs (Intel Xeon).", "PBEsol+U single point with band energies, 3 runs (20 atoms, 180 k-points, spin-polarised): from 37 s (bands at 45 k-points) to 55 s (bands at 276 k-points) on 16 vCPUs (Intel Xeon), summing to 2.2 min.", "PBEsol+U DFPT Γ-point phonons, permittivity and Born charges with their ground state (20 atoms, 180 k-points, further k-points of its own for the field's response, spin-polarised): 9.8 min on 16 vCPUs (Intel Xeon).", "Together these used 21 vCPU-hours."]}}